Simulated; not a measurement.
{"formula": "Y5MgCu4", "space_group": "P4/mmm", "property": "plasma frequency and Fermi velocity", "method": {"name": "r²SCAN", "program": "The DFT code and BoltzTraP2 26.3.1", "known_error": "In our tests on 28 metals, its plasma frequencies missed the measured ones by 13% in the median and were mostly too high, most of all in the magnets Fe and FeSn, at 1.7 and 2.6 times the measured."}, "notes": ["BoltzTraP2 interpolated the bands from 630 irreducible k-points. The sums over the Fermi surface are at 300 K, without spin–orbit coupling. The plasma frequency is Drude's, unscreened. All electrons are taken to have one mean free path λ, which isn't calculated. Correlations that make electrons heavier are left out."], "values": {"plasma_frequency_eV": 4.21, "rms_fermi_velocity_1e5_m_per_s": 4.63, "resistivity_times_mean_free_path_1e-16_ohm_m2": 13.9, "lowest_plasma_frequency_eV": 3.62, "highest_plasma_frequency_eV": 4.47, "resistivity_times_mean_free_path_along_best_axis_1e-16_ohm_m2": 12.5, "resistivity_times_mean_free_path_along_worst_axis_1e-16_ohm_m2": 18.0}, "structure": {"cell": {"a": 3.478, "c": 18.374}, "sites": [["Y", "1a", 0, 0, 0], ["Y", "2g", 0, 0, 0.1879], ["Y", "2g", 0, 0, 0.3737], ["Mg", "1d", 0.5, 0.5, 0.5], ["Cu", "2h", 0.5, 0.5, 0.0935], ["Cu", "2h", 0.5, 0.5, 0.2845]], "relaxed_in": "r²SCAN", "starting_structure": "a calculated one from the Alexandria database"}, "ground_state": {"method": "r²SCAN", "program": "dft", "energy_above_hull_meV_per_atom": 22, "magnetic_order": "none"}, "notes_on_the_results": {"notes": ["The plasma frequency is 4.47 eV in the ab plane and 3.62 along c, with a root mean square of 4.21. On their own k-mesh, these sums have 0.70 states per eV and atom at the Fermi level.", "The resistivity times λ is 12.5 × 10⁻¹⁶ Ω m² in the ab plane and 18.0 along c, with a harmonic mean of 13.9."]}, "run_times": {"this_property": ["r²SCAN single point with band energies (10 atoms, 256 k-points, bands at 56 k-points): 26 s on 4 vCPUs (AMD EPYC).", "r²SCAN single point with band energies, 6 runs (10 atoms, 256 k-points): from 11 s (bands at 120 k-points) to 23 s (bands at 630 k-points) on 16 vCPUs (AMD EPYC), summing to 94 s.", "BoltzTraP2, band interpolation and Boltzmann transport, 4 runs (10 atoms, 9 bands): from 9 s (120 irreducible k-points) to 13 s (630 irreducible k-points) on 4 vCPUs (Intel Xeon), summing to 43 s.", "Together these used 30 vCPU-minutes."]}}